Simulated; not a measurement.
{"formula": "Mg2Ga3CrS8", "space_group": "R-3m", "property": "refractive index and optical absorption", "method": {"name": "r²SCAN by independent particles, moved to HSE06's gap, without excitons, local fields, phonons or spin–orbit coupling", "program": "dft", "known_error": "We have no test on magnets, and in our tests on 54 other crystals with direct gaps over 1.2 eV, it missed the refractive index measured below the gap by 3% on average."}, "notes": ["In a magnet one shift for all transitions is crude, and those within an ion's own shell, which colour many such crystals, are missing.", "HSE06 can open a false gap in a magnetic chalcogenide, pnictide or intermetallic compound of V, Cr, Fe, Co or Ni that is really a metal, or make a real gap far too wide: in one of our tests three times the measured one.", "The onsets share the error of HSE06's gap. In our tests on 44 magnetic insulators of 3d metals, HSE06 missed the measured gap, mostly an edge of absorption, by 0.7 eV on average, and was usually too wide.", "The remaining notes are on the crystal's structure and ground state.", "r²SCAN can choose the wrong magnetic order, or give one to a crystal that really has none."], "caution": "The crystal's structure or ground state is in some doubt; see the notes after the results.", "values": {"refractive_index_at_long_wavelengths": 2.52, "electronic_permittivity": 6.36, "refractive_index_at_589_nm": 2.69, "refractive_index_at_589_nm_by_polarisation": {"across c": 2.66, "along c": 2.74}, "birefringence_at_long_wavelengths": 0.055, "birefringence_at_589_nm": 0.08, "abbe_number": null, "onset_of_direct_absorption_at_1_per_μm_eV": 2.94, "onset_above_band_gap_eV": 0.62, "onset_of_direct_absorption_at_10_per_μm_eV": 3.32, "direct_absorption_at_589_nm_per_μm": 0, "efficiency_of_an_ideal_solar_cell_0.5_μm_thick_by_direct_absorption_percent": 5.8}, "structure": {"cell": {"a": 7.255, "c": 17.819}, "sites": [["Mg", "6c", 0, 0, 0.3744], ["Ga", "9d", 0.5, 0, 0.5], ["Cr", "3a", 0, 0, 0], ["S", "6c", 0, 0, 0.2387], ["S", "18h", 0.1506, 0.8494, 0.0856]], "relaxed_in": "r²SCAN", "starting_structure": "a calculated one from the Alexandria database"}, "ground_state": {"method": "r²SCAN", "program": "dft", "energy_above_hull_meV_per_atom": 93, "magnetic_order": "antiferromagnetic"}, "notes_on_the_results": {"notes": ["Every transition is moved up by 0.60 eV, which makes the least direct gap 2.34 eV, as in HSE06. That is also its band gap, to within 0.02 eV.", "The transition across r²SCAN's least direct gap is forbidden or nearly so: its Kane energy 2|p|²/m is under 0.01 eV. The first transition at that point whose mean Kane energy is 1 eV or more lies 0.70 eV higher.", "Direct absorption that is under 1 per μm, but can still matter in a thick piece, begins at the least direct gap of 2.34 eV.", "Some polarisation reaches 1 per μm at 2.90 eV, and at 3.00 eV all of them do, a spread of 0.10 eV. By axis, it is first reached at 2.90 eV across c and 3.00 eV along c.", "Up to 9 eV, the mean ε₂, smoothed by 0.1 eV, has peaks of 7.4 at 4.9 eV and 10 at 6.9 eV.", "The mean index rises by 0.1556 from 656 to 486 nm, for an Abbe number of 10.8, which doesn't count, since the crystal absorbs at or near those wavelengths.", "Sunlight (AM1.5G) offers 8.6 mA/cm² above the band gap of 2.33 eV, of which a film 500 nm thick on a mirror, with no reflection at its front, absorbs 3.1. With only the radiative loss of a perfect absorber with that gap, a film's efficiency would be 5.8%.", "The remaining notes are on the crystal's structure and ground state.", "Without a U, the gap in r²SCAN of a compound with moments on an open d shell can be several times too narrow."]}, "run_times": {"this_property": ["HSE06 single point with band energies (28 atoms, 16 k-points, bands at 3 k-points, spin-polarised): 72 s on 16 vCPUs (AMD EPYC).", "r²SCAN single point with independent-particle optics (28 atoms, 98 k-points, 236 bands, k·p interpolation between the k-points, spin-polarised): 60 s on 16 vCPUs (AMD EPYC).", "r²SCAN single point with independent-particle optics (28 atoms, 98 k-points, 1 k-point for the optics, 54 empty bands, spin-polarised): 27 s on 16 vCPUs (AMD EPYC).", "Together these used 42 vCPU-minutes."]}}